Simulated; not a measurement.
{"formula": "Ba2ZnReO6", "space_group": "Fm-3m", "property": "electric field gradients and quadrupole couplings", "method": {"name": "r²SCAN", "program": "dft", "known_error": "In our tests on 74 crystals, none a known magnet or with a U, 83 quadrupole couplings lay typically 10% from the measured ones, but small ones can be far off, and in four salts with nearly degenerate d orbitals Fe's Mössbauer splittings were mostly 1.6 to 3 times too large."}, "notes": ["The gradients are for atoms at rest. Vzz is the tensor's principal value of largest size. A coupling is the size of eQVzz/h, for the isotope's tabulated quadrupole moment Q (Stone, IAEA, INDC(NDS)-0833, 2021).", "Spin–orbit coupling is left out, which can move the gradients at and beside Re. In our tests it moved some heavy elements' by next to nothing, and Bi's in Bi₂Se₃ by over half.", "The gradients are those of the magnetic state, whose order, uneven filling of the orbitals or slight distortion can give a site a gradient or an asymmetry that the structure's symmetry forbids. Where it makes a site's atoms differ, the largest is given. An NQR line leaves out the hyperfine field of that order, which would split it.", "The remaining notes are on the crystal's structure and ground state.", "The magnetic orders were compared without spin–orbit coupling, which is strong on Re, and can change which is lowest.", "r²SCAN can choose the wrong magnetic order, or give one to a crystal that really has none."], "caution": "The crystal's structure or ground state is in some doubt; see the notes after the results.", "values": {"sites": {"Ba": {"Vzz_1e21_V_per_m2": -2.47, "asymmetry": 0.0, "isotope": "137Ba", "quadrupole_coupling_size_MHz": 14.1, "highest_NQR_line_MHz": 7.04}, "Zn": {"Vzz_1e21_V_per_m2": -0.22, "asymmetry": 0.0, "isotope": "67Zn", "quadrupole_coupling_size_MHz": 0.659, "highest_NQR_line_MHz": 0.198}, "Re": {"Vzz_1e21_V_per_m2": null}, "O": {"Vzz_1e21_V_per_m2": 4.83, "asymmetry": 0.48, "Vzz_axis": "along ⟨100⟩ (along its bonds to Re and Zn)", "isotope": "17O", "quadrupole_coupling_size_MHz": 2.99, "highest_NQR_line_MHz": 0.861}}}, "structure": {"cell": {"a": 8.102}, "sites": [["Ba", "8c", 0.25, 0.25, 0.25], ["Zn", "4a", 0, 0, 0], ["Re", "4b", 0.5, 0.5, 0.5], ["O", "24e", 0.2623, 0, 0]], "relaxed_in": "r²SCAN", "starting_structure": "a calculated one from the Materials Project"}, "ground_state": {"method": "r²SCAN", "program": "dft", "energy_above_hull_meV_per_atom": 3, "magnetic_order": "ferromagnetic"}, "notes_on_the_results": {"notes": ["In 10²¹ V/m², Vzz comes out as −22.9 (asymmetry 0.00) at Re. That isn't given as a value, since this run lacks the harder PAW data that we use for that element.", "By Löwdin's projections, O's p orbital along the axis of Vzz holds 1.61 electrons, and the two across it 1.68 each on average. These counts move charge from anions to cations, so they compare only between sites with like neighbours, and to about 0.03 electron. In our tests an imbalance of under 0.2 electron followed the gradient poorly.", "The remaining notes are on the crystal's structure and ground state.", "A distortion to a lower symmetry strains the crystal by up to 0.5% and shifts atoms by up to 0.01 Å, which is averaged out in the structure that is given.", "Without a U, the gap in r²SCAN of a compound with moments on an open d shell can be several times too narrow."]}, "run_times": {"this_property": ["r²SCAN single point with electric field gradients (10 atoms, 7×7×7 k-mesh, spin-polarised): 25 s on 4 vCPUs (AMD EPYC).", "r²SCAN single point (10 atoms, 7×7×7 k-mesh, spin-polarised): 27 s on 4 vCPUs (AMD EPYC).", "Together these used 3.5 vCPU-minutes."]}}